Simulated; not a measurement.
{"formula": "YRu6As4", "space_group": "P-6m2", "property": "Mössbauer parameters", "of": {"nucleus": "99Ru"}, "method": {"name": "r²SCAN", "program": "dft", "known_error": "In our tests its isomer shifts missed 11 measured ones by 0.06 mm/s on average, of a range of 1.9."}, "notes": ["The parameters are for atoms at rest. Velocities are for the γ ray of 89.4 keV. The coupling is eQVzz, for the excited level's tabulated quadrupole moment Q of +231 mb (Stone, IAEA, INDC(NDS)-0833, 2021). A site's number counts its element's sites in the structure's order.", "The isomer shift is against Ru metal, from the density at the nucleus by a straight line that is fitted to the measured shifts of 11 sites. Four of those are complex ions, which we calculated in salts of our own choice. We haven't compared this nucleus's calculated couplings with measured ones."], "values": {"sites": {"Ru1": {"isomer_shift_mm_per_s": -0.58, "quadrupole_coupling_mm_per_s": -0.51, "Vzz_1e21_V_per_m2": -6.53, "asymmetry": 0.5, "Vzz_axis": "at right angles to c (towards a neighbouring As)"}, "Ru2": {"isomer_shift_mm_per_s": -0.56, "quadrupole_coupling_mm_per_s": -0.23, "Vzz_1e21_V_per_m2": -3.01, "asymmetry": 0.19, "Vzz_axis": "at right angles to c"}}, "mean_isomer_shift_mm_per_s": -0.57}, "structure": {"cell": {"a": 7.126, "c": 3.831}, "sites": [["Y", "1a", 0, 0, 0], ["Ru", "3j", 0.5358, 0.4642, 0], ["Ru", "3k", 0.2008, 0.7992, 0.5], ["As", "1c", "1/3", "2/3", 0], ["As", "3k", 0.8109, 0.1891, 0.5]], "relaxed_in": "r²SCAN", "starting_structure": "a calculated one from the Alexandria database"}, "ground_state": {"method": "r²SCAN", "program": "dft", "energy_above_hull_meV_per_atom": 19, "magnetic_order": "none"}, "notes_on_the_results": {"notes": ["By Löwdin's projections, Ru1's d orbitals hold 7.42 electrons, and dxy + dx²−y² − (dxz + dyz)/2 − dz² is −0.03, with z along the axis of Vzz; Ru2's d orbitals hold 7.50 electrons, and dxy + dx²−y² − (dxz + dyz)/2 − dz² is +0.06, with z along the axis of Vzz. These counts move charge from anions to cations, so they compare only between sites with like neighbours, and to about 0.03 electron. A positive imbalance makes Vzz more positive, but uneven p orbitals, which aren't counted, often outweigh it."]}, "run_times": {"this_property": ["r²SCAN single point with electric field gradients, 2 runs (11 atoms): 36 s (637 k-points) and 61 s (1,377 k-points) on 4 vCPUs (Intel Xeon).", "r²SCAN single point (11 atoms, 637 k-points): 36 s on 4 vCPUs (AMD EPYC).", "Together these used 8.9 vCPU-minutes."]}}